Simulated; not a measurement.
{"formula": "ScTi2Fe9", "space_group": "R-3m", "property": "electric field gradients and quadrupole couplings", "method": {"name": "r²SCAN", "program": "dft", "known_error": "In our tests on 74 crystals, none a known magnet or with a U, 83 quadrupole couplings lay typically 10% from the measured ones, but small ones can be far off, and in four salts with nearly degenerate d orbitals Fe's Mössbauer splittings were mostly 1.6 to 3 times too large."}, "notes": ["The gradients are for atoms at rest. Vzz is the tensor's principal value of largest size. A coupling is the size of eQVzz/h, for the isotope's tabulated quadrupole moment Q (Stone, IAEA, INDC(NDS)-0833, 2021). A site's number counts its element's sites in the structure's order.", "At Ti, Fe1, Fe2 and Fe3, a coarser mesh of k-points may change the gradient by up to a quarter, or by 0.04 × 10²¹ V/m² where it is small.", "The gradients are those of the magnetic state, whose order, uneven filling of the orbitals or slight distortion can give a site a gradient or an asymmetry that the structure's symmetry forbids. Where it makes a site's atoms differ, the largest is given. An NQR line leaves out the hyperfine field of that order, which would split it.", "The remaining notes are on the crystal's structure and ground state.", "r²SCAN puts the magnetic metals Cr, Fe and Co too low in energy beside many of their compounds, so one that has been made can seem unstable, most of all where that element is among its competing phases.", "r²SCAN can give a metal moments that are too large, or that the real one lacks, and can choose the wrong order."], "values": {"sites": {"Sc": {"Vzz_1e21_V_per_m2": 2.9, "asymmetry": 0.0, "Vzz_axis": "along c", "isotope": "45Sc", "quadrupole_coupling_size_MHz": 15.4, "highest_NQR_line_MHz": 3.3}, "Ti": {"Vzz_1e21_V_per_m2": 0.39, "asymmetry": 0.0, "isotope": "49Ti", "quadrupole_coupling_size_MHz": 2.33, "highest_NQR_line_MHz": 0.499}, "Fe1": {"Vzz_1e21_V_per_m2": -6.99, "asymmetry": 0.0}, "Fe2": {"Vzz_1e21_V_per_m2": -6.39, "asymmetry": 0.0}, "Fe3": {"Vzz_1e21_V_per_m2": -5.92, "asymmetry": 0.64}}}, "structure": {"cell": {"a": 4.868, "c": 23.662}, "sites": [["Sc", "3a", 0, 0, 0], ["Ti", "6c", 0, 0, 0.1439], ["Fe", "3b", 0, 0, 0.5], ["Fe", "6c", 0, 0, 0.3331], ["Fe", "18h", 0.1653, 0.8347, 0.2482]], "relaxed_in": "r²SCAN", "starting_structure": "a calculated one from the Alexandria database"}, "ground_state": {"method": "r²SCAN", "program": "dft", "energy_above_hull_meV_per_atom": 34, "magnetic_order": "ferrimagnetic"}, "run_times": {"this_property": ["r²SCAN single point with electric field gradients, 2 runs (12 atoms, spin-polarised): 27 s (500 k-points) and 51 s (1,323 k-points) on 16 vCPUs (AMD EPYC)."]}}